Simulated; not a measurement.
{"formula": "KNaMoF6", "space_group": "P-31c", "property": "relaxed structure and formation energy", "method": {"name": "r²SCAN+U (U = 2.7 eV on Mo)", "program": "dft", "known_error": "On oxides and halides with a U in our tests, it missed measured formation enthalpies by 0.03 eV per atom and volumes by 1% on average. Its competing phases and elements may have used any of our builds. Put on one zero, their energies agreed within 0.13 meV per atom in nine of ten, but about one magnetic run in fifty ended in another state."}, "notes": ["A learned potential took the relaxation's first steps, and DFT finished it. No distortion of lower symmetry was looked for, except any that an order of spins or orbitals brings, so the crystal may be unstable against one.", "The hull is built from a list of measured and predicted phases of these elements, in the same method. Most of those were relaxed by a learned potential and then loosely by DFT, which in a few left the potential's cell as it was.", "The energies of the metals with a U, and of O₂, F₂ and Cl₂, each have a shift that is fitted to measured formation enthalpies.", "In our tests on fluorides of Cr and Co, the method favoured the metal's higher valence by about 0.2 eV per metal atom, which bears on the energy above the hull.", "The formation energy is relative to bcc K, bcc Na, Mo's fitted energy and F₂'s fitted energy.", "Our list of phases has no other structure of this formula, so none was compared.", "The gap in r²SCAN+U may be too narrow, but a U on Mo or W can also open a gap in a crystal that is really a metal.", "r²SCAN+U can choose the wrong magnetic order, or give one to a crystal that really has none."], "caution": "Some of these results are doubtful; see the notes after them.", "values": {"formation_energy_eV_per_atom": -2.939, "energy_above_hull_meV_per_atom": 22, "band_gap_eV": 1.95, "gap_is_direct": true, "least_direct_gap_eV": 1.95, "density_g_per_cm3": 2.92, "volume_Å3_per_atom": 17.18, "magnetic_order": "ferromagnetic", "kind_of_order_is_decided_in_this_method": false, "net_moment_μB_per_formula_unit": 2.0, "dimensions_of_bonding": 3, "is_polar": false, "nearest_neighbours_Å": {"Mo–F": 1.97, "Na–F": 2.3, "K–F": 2.66}, "neighbours": {"K": "6 F at 2.66 Å [KF₆ octahedron, angles 87 to 93°]", "Na": "6 F at 2.30 Å [NaF₆ octahedron, angles 72 to 98°]", "Mo": "6 F at 1.97 Å [MoF₆ octahedron]", "F": "1 Mo at 1.97 Å, 1 Na at 2.30 Å and 1 K at 2.66 Å"}, "shortest_distances_of_other_pairs_Å": {"Na–Mo": 3.29}, "lowest_mixture_of_other_formulas": [{"formula": "K2MoF6", "space_group": "P-3m1", "share_of_atoms": 0.5, "formation_energy_eV_per_atom": -2.986, "structure_is_from": "our own calculations"}, {"formula": "Na2MoF6", "space_group": "P2_1/c", "share_of_atoms": 0.5, "formation_energy_eV_per_atom": -2.936, "structure_is_by_analogy": true}], "energy_above_that_mixture_meV_per_atom": 22}, "structure": {"cell": {"a": 5.704, "c": 10.977}, "sites": [["K", "2b", 0, 0, 0], ["Na", "2c", "1/3", "2/3", 0.25], ["Mo", "2d", "2/3", "1/3", 0.25], ["F", "12i", 0.0441, 0.3888, 0.6479]], "relaxed_in": "r²SCAN+U (U = 2.7 eV on Mo)", "before_relaxation": {"source": "a calculated one from the Alexandria database", "space_group": "P-31c", "cell": {"a": 5.846, "c": 10.959}, "sites": [["K", "2b", 0, 0, 0], ["Na", "2c", "1/3", "2/3", 0.25], ["Mo", "2d", "2/3", "1/3", 0.25], ["F", "12i", 0.0449, 0.3903, 0.6462]]}}, "notes_on_the_results": {"notes": ["The lowest orders that were compared lie within 1 meV per magnetic atom of each other, so in this method the crystal would order only below about 10 K, if at all, unless other pairs of spins couple more strongly.", "Through its 6 F, Na shares edges with 3 Mo. Through its 6 F, Mo shares edges with 3 Na. That count leaves out K.", "The magnetic order is undecided, since the lowest states are too close to rank with confidence.", "Occupations of the d shells' natural orbitals, out of 1 for each spin, with U = 2.7 eV on Mo: Mo, majority 0.98 × 2, 0.29 × 2, 0.21 and minority 0.27 × 2, 0.17, 0.15 × 2.", "The electrons with a U may settle in several states, and this is the lowest that a search found in this cell.", "The band gap is direct, at Γ. Both edges of the gap belong to the majority spin. The valence bands are as high at M, to within 0.01 eV."]}, "run_times": {"relaxation_and_ground_state": ["The learned potential PET-MAD, first guess at the structure, which DFT may not use (18 atoms): 19 s on 4 vCPUs (AMD EPYC).", "r²SCAN+U single point, 5 runs (18 atoms, spin-polarised): from 14 s (32 k-points, light settings) to 19 s (48 k-points) on 4 vCPUs (Intel Xeon), summing to 83 s.", "r²SCAN+U single point, 6 runs (spin-polarised): from 11 s (36 atoms, 16 k-points, light settings) to 39 s (18 atoms, 196 k-points) on 16 vCPUs (Intel Xeon), summing to 1.9 min.", "r²SCAN+U search for the lowest filling of the orbitals, 2 runs (18 atoms, 12 k-points, spin-polarised, light settings): 11 to 73 s each on 4 vCPUs (Intel Xeon).", "r²SCAN+U relaxation (18 atoms, 48 k-points, spin-polarised, 6 steps): 22 s on 16 vCPUs (Intel Xeon).", "r²SCAN+U single point (18 atoms, 32 k-points, light settings): 17 s on 4 vCPUs (Intel Xeon).", "r²SCAN+U single point with band energies, 2 runs (18 atoms, 196 k-points, spin-polarised): 15 s (bands at 9 k-points) and 27 s (bands at 37 k-points) on 16 vCPUs (Intel Xeon).", "Together these used 61 vCPU-minutes."]}}